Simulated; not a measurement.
{"formula": "Pb2HgCrO6", "space_group": "P-1", "property": "electronic permittivity and Born charges", "method": {"name": "HSE06 perturbation theory, with the ions held, on the structure from r²SCAN+rVV10", "program": "dft", "known_error": "In our tests of HSE06 on 19 crystals without moments, the electronic permittivity was typically 2% from the measured one, and at worst 35% too low."}, "notes": ["The indices and the reflectance, at normal incidence, hold well below the gap and above the vibrations, and the polarisability is by Clausius and Mossotti's relation. A single permittivity is a mean over directions, and the single index and the reflectance follow from the mean electronic permittivity. The principal indices are listed lowest first, and the birefringence is their spread.", "Tensors have x along a and y in the plane of a and b, and a Born tensor is that of the atom at its site's listed position, with a row for each direction of the field. An element's sites are numbered in the structure's order.", "The structure's stability wasn't tested in HSE06.", "The values leave out spin–orbit coupling.", "The remaining notes are on the crystal's structure and ground state.", "The gap in r²SCAN+rVV10 is typically 20 to 30% too narrow, by our tests."], "structure": {"cell": {"a": 6.474, "b": 7.152, "c": 7.609, "alpha": 91.83, "beta": 92.36, "gamma": 111.58}, "sites": [["Pb", "2i", 0.1787, 0.2487, 0.3932], ["Pb", "2i", 0.221, 0.2453, 0.8657], ["Hg", "2i", 0.3134, 0.7999, 0.3669], ["Cr", "2i", 0.2995, 0.7351, 0.8519], ["O", "2i", 0.0537, 0.8906, 0.3678], ["O", "2i", 0.1622, 0.8898, 0.8701], ["O", "2i", 0.1584, 0.5501, 0.7097], ["O", "2i", 0.326, 0.6379, 0.0395], ["O", "2i", 0.4181, 0.2735, 0.625], ["O", "2i", 0.45, 0.1482, 0.2163]], "relaxed_in": "r²SCAN+rVV10", "starting_structure": "a measured one from the Crystallography Open Database"}, "values": {"electronic_permittivity": 4.66, "refractive_index": 2.16, "principal_refractive_indices": [2.085, 2.095, 2.288], "birefringence": 0.203, "reflectance_below_the_gap": 0.134, "electronic_polarisability_Å3_per_formula_unit": 21.4, "electronic_permittivity_tensor": [[5.12, -0.25, 0.16], [-0.25, 4.43, -0.05], [0.16, -0.05, 4.42]], "born_charges_e": [{"site": "Pb1", "mean": 3.22, "tensor": [[3.4, 0.21, 0.16], [0.15, 2.86, -0.29], [0.1, -0.04, 3.41]]}, {"site": "Pb2", "mean": 3.26, "tensor": [[3.04, -0.2, 0.11], [-0.32, 3.53, 0.18], [0.17, 0.32, 3.2]]}, {"site": "Hg", "mean": 1.92, "tensor": [[3.08, -0.49, -0.09], [-0.42, 1.45, -0.16], [-0.06, -0.03, 1.24]]}, {"site": "Cr", "mean": 3.36, "tensor": [[3.69, -0.31, -0.09], [-0.12, 3.24, 0.28], [-0.2, -0.5, 3.15]]}, {"site": "O1", "mean": -2.4, "tensor": [[-2.79, -0.34, -0.09], [-0.13, -2.38, 0.02], [0.07, -0.13, -2.05]]}, {"site": "O2", "mean": -2.12, "tensor": [[-2.91, 1.87, 0.17], [1.58, -2.68, -0.26], [-0.02, 0.04, -0.76]]}, {"site": "O3", "mean": -1.61, "tensor": [[-0.73, -0.16, -0.4], [-0.19, -2.54, -1.18], [-0.25, -0.83, -1.57]]}, {"site": "O4", "mean": -1.67, "tensor": [[-0.92, 0.3, -0.84], [0.25, -1.15, 0.81], [-0.62, 0.67, -2.94]]}, {"site": "O5", "mean": -2.22, "tensor": [[-3.07, 0.1, -0.12], [0.16, -1.06, 0.07], [-0.23, 0.06, -2.52]]}, {"site": "O6", "mean": -1.74, "tensor": [[-2.79, -0.97, 1.19], [-0.98, -1.26, 0.53], [1.03, 0.44, -1.16]]}]}, "ground_state": {"method": "r²SCAN+rVV10", "program": "dft", "energy_above_hull_meV_per_atom": 0, "magnetic_order": "none"}, "notes_on_the_results": {"notes": ["Light that passes straight through the layers has indices of 2.085 and 2.279, which differ by 0.194."]}, "run_times": {"this_property": ["HSE06 single point (20 atoms, 18 k-points): 17 s on 16 vCPUs (AMD EPYC).", "HSE06 DFPT permittivity and Born charges with their ground state (20 atoms, 18 k-points, further k-points of its own for the field's response): 2.1 min on 16 vCPUs (AMD EPYC).", "Together these used 38 vCPU-minutes."]}}